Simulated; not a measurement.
{"title": "The residual resistivity of amorphous Ti36Si54C10", "composition, at.%": {"Ti": 35.7, "Si": 54.3, "C": 10.0}, "series": ["The residual resistivity of amorphous Ti–Si–C with Ti:Si about 2:3", "The residual resistivity of amorphous Ti–Si–C with about 10 at.% C"], "method": "The Kubo–Greenwood formula, summed by our own script on the levels and velocities of plane-wave PAW DFT in VASP 6.6.1, in r²SCAN, PBEsol and LDA, all on structures that PBEsol relaxed at 520 eV on 2×2×2 k-points. Each method has one self-consistent run on each cell, on 8 other inequivalent k-points, at 400 eV, with a Gaussian smearing of 0.1 eV and the PBE PAW datasets C, Si and Ti_pv. The runs have no spin, and no moments were tried. A periodic cell conducts perfectly by itself, so each one's conductivity, as a mean over directions, was summed with an added scattering rate η of 0.1 to 0.5 eV (a Lorentzian's half width), and fitted to 1/(ρ + aη) + cη. The result is the cells' mean ρ, and the extrapolation is our own. The atoms are at rest, so it leaves out phonons, as well as grain boundaries, surfaces, spin–orbit coupling and localisation beyond the cell.", "structures found by": "Three glasses of 140 atoms in a cube were quenched on the learned potential PET-MAD-XS, which has no spin, with every mass set to 40 u. Each random packing was held at 4200 K for 4 ps, cooled to 1260 K at a fixed volume, in 20 ps, and then further at zero pressure. The learned potential PET-MAD relaxed its atoms, and PBEsol then relaxed those and its volume. That is a far faster quench than any real one, and a deposited film may be less dense, differently ordered, partly crystalline or of several phases.", "our tests": "We haven't tested the size of the glass's cell, or the speed of its quench.", "lab check": "This method missed its lab check on glasses. r²SCAN (or PBEsol, for one with moments) was off by a factor of 1.5 on average, where our limit for passing is 1.35, against the measured resistivities of 14 amorphous alloys of transition metals with Si, Al or N. It was too low for 12 of them, and sevenfold too low for the richest in Si. It also put two of Ti with Si in the wrong order, among three pairs that differ only in composition. All were of two elements, only one had N, and none had Cu, Ru, Rh, Ir, B, C, O or two transition metals.", "doubts": ["In our lab check, glasses with 65% of Si or more came out too low, by up to sevenfold."], "results": {"r²SCAN": {"the residual resistivity, in µΩ·cm": 187, "the same from each cell alone, µΩ·cm": [199, 187, 174], "the same from η of 0.2 to 0.6 eV, µΩ·cm": 185, "states at the Fermi level, per eV and atom": 0.46}, "PBEsol": {"the residual resistivity, in µΩ·cm": 182, "the same from each cell alone, µΩ·cm": [194, 181, 170], "the same from η of 0.2 to 0.6 eV, µΩ·cm": 180, "states at the Fermi level, per eV and atom": 0.51}, "LDA": {"the residual resistivity, in µΩ·cm": 182, "the same from each cell alone, µΩ·cm": [194, 182, 171], "the same from η of 0.2 to 0.6 eV, µΩ·cm": 180, "states at the Fermi level, per eV and atom": 0.51}}, "the methods' range, as % of their mean": 3, "each element's rough share of the states at the Fermi level within the atoms' spheres, in r²SCAN, %": {"Ti": 83, "Si": 15, "C": 2}, "the relaxed cells, in PBEsol": {"density, g/cm³": 4.01, "shortest and typical distance from an atom of the first element to the nearest of the second, Å": {"C–C": [1.42, 2.94], "C–Ti": [2.0, 2.08], "C–Si": [1.84, 1.91], "Ti–Ti": [2.69, 2.91], "Ti–Si": [2.39, 2.53], "Si–Si": [2.3, 2.43]}}, "the first cell": {"vectors, Å": [[12.514, 0.0, 0.0], [0.0, 12.514, 0.0], [0.0, 0.0, 12.514]], "atoms, Å": [["C", 9.02, 0.09, 9.25], ["C", 9.22, 0.77, 3.46], ["C", 3.94, 9.86, 1.01], ["C", 5.12, 0.55, 4.57], ["C", 5.21, 6.16, 1.17], ["C", 7.2, 3.64, 9.7], ["C", 9.96, 8.16, 3.81], ["C", 9.39, 7.13, 4.63], ["C", 3.08, 2.8, 5.31], ["C", 1.97, 3.66, 5.48], ["C", 0.74, 3.9, 8.49], ["C", 8.5, 8.73, 6.82], ["C", 1.86, 12.02, 0.72], ["C", 4.97, 4.36, 3.65], ["Si", 4.02, 1.25, 6.04], ["Si", 10.58, 6.73, 0.32], ["Si", 4.71, 10.64, 7.34], ["Si", 9.02, 3.81, 10.21], ["Si", 9.66, 2.11, 11.85], ["Si", 1.6, 7.03, 4.87], ["Si", 1.83, 2.85, 2.35], ["Si", 9.03, 5.53, 8.09], ["Si", 3.19, 4.35, 11.9], ["Si", 4.85, 2.81, 0.25], ["Si", 11.97, 6.27, 2.42], ["Si", 6.27, 4.89, 0.21], ["Si", 8.0, 1.22, 6.15], ["Si", 5.51, 0.48, 0.17], ["Si", 1.12, 8.82, 2.45], ["Si", 8.26, 0.18, 10.94], ["Si", 3.08, 9.07, 4.01], ["Si", 2.17, 0.6, 3.6], ["Si", 2.2, 6.85, 8.2], ["Si", 11.14, 4.64, 5.74], ["Si", 11.17, 8.0, 9.05], ["Si", 4.73, 7.44, 4.77], ["Si", 9.42, 10.7, 9.19], ["Si", 11.79, 11.81, 5.8], ["Si", 4.64, 12.48, 2.82], ["Si", 11.09, 0.21, 0.09], ["Si", 12.25, 8.82, 11.03], ["Si", 10.69, 4.26, 2.9], ["Si", 1.95, 7.41, 10.52], ["Si", 5.91, 0.93, 10.2], ["Si", 12.46, 10.9, 3.02], ["Si", 2.3, 10.84, 7.3], ["Si", 5.83, 10.99, 11.11], ["Si", 6.71, 6.71, 8.07], ["Si", 11.95, 11.24, 8.72], ["Si", 9.67, 7.29, 6.57], ["Si", 10.79, 10.76, 11.2], ["Si", 7.02, 8.52, 2.6], ["Si", 11.4, 3.51, 10.93], ["Si", 11.47, 2.98, 0.9], ["Si", 1.46, 10.44, 10.71], ["Si", 8.93, 3.29, 6.97], ["Si", 5.02, 9.01, 12.11], ["Si", 4.09, 3.91, 7.84], ["Si", 6.35, 8.19, 10.26], ["Si", 4.56, 7.79, 8.25], ["Si", 4.28, 11.93, 9.38], ["Si", 8.35, 4.06, 3.1], ["Si", 1.03, 0.29, 11.73], ["Si", 2.62, 8.9, 0.02], ["Si", 9.98, 10.66, 0.96], ["Si", 0.02, 2.71, 5.7], ["Si", 1.11, 4.96, 1.19], ["Si", 0.47, 5.42, 11.29], ["Si", 11.01, 0.33, 3.47], ["Si", 5.97, 1.17, 7.49], ["Si", 7.5, 11.03, 3.26], ["Si", 8.94, 8.56, 0.88], ["Si", 6.42, 3.67, 4.79], ["Si", 1.62, 0.24, 5.99], ["Si", 12.2, 2.43, 3.45], ["Si", 12.34, 0.95, 7.77], ["Si", 2.34, 6.66, 2.52], ["Si", 8.77, 7.51, 11.26], ["Si", 8.28, 10.58, 6.93], ["Si", 10.76, 9.8, 4.44], ["Si", 5.6, 9.7, 4.2], ["Si", 3.09, 1.83, 11.1], ["Si", 0.22, 7.65, 6.89], ["Si", 6.34, 6.1, 5.8], ["Si", 12.41, 5.6, 8.88], ["Si", 7.96, 12.25, 0.94], ["Si", 6.84, 2.89, 1.72], ["Si", 4.79, 5.72, 9.26], ["Si", 0.76, 2.41, 9.69], ["Si", 3.72, 1.71, 8.83], ["Ti", 0.95, 9.22, 8.65], ["Ti", 6.28, 8.79, 6.69], ["Ti", 8.3, 9.05, 4.78], ["Ti", 10.42, 5.86, 10.31], ["Ti", 0.96, 5.1, 6.66], ["Ti", 3.85, 4.88, 5.32], ["Ti", 9.24, 11.84, 4.92], ["Ti", 7.21, 5.61, 10.38], ["Ti", 7.21, 2.51, 11.7], ["Ti", 8.69, 5.28, 5.25], ["Ti", 3.09, 1.16, 1.09], ["Ti", 10.97, 0.82, 10.06], ["Ti", 6.61, 4.17, 7.63], ["Ti", 5.85, 10.71, 1.32], ["Ti", 0.34, 10.49, 0.53], ["Ti", 7.14, 1.17, 3.69], ["Ti", 10.73, 9.64, 7.02], ["Ti", 1.08, 2.95, 12.17], ["Ti", 6.4, 11.68, 5.62], ["Ti", 3.81, 9.52, 9.85], ["Ti", 8.88, 4.61, 0.43], ["Ti", 9.96, 0.11, 7.47], ["Ti", 6.79, 7.38, 0.39], ["Ti", 5.15, 3.4, 10.18], ["Ti", 3.01, 8.53, 6.53], ["Ti", 4.5, 8.03, 2.06], ["Ti", 11.25, 3.31, 8.09], ["Ti", 9.12, 6.63, 2.6], ["Ti", 3.45, 11.36, 12.02], ["Ti", 8.15, 10.07, 11.43], ["Ti", 1.9, 2.55, 7.29], ["Ti", 6.31, 5.78, 2.99], ["Ti", 9.85, 2.46, 4.76], ["Ti", 11.13, 8.63, 2.18], ["Ti", 1.77, 0.01, 9.24], ["Ti", 8.56, 8.27, 8.84], ["Ti", 6.87, 11.45, 8.84], ["Ti", 0.94, 4.73, 3.86], ["Ti", 0.78, 9.58, 5.12], ["Ti", 2.67, 10.91, 2.29], ["Ti", 11.51, 6.98, 4.79], ["Ti", 3.86, 4.74, 1.84], ["Ti", 4.34, 6.62, 11.67], ["Ti", 7.95, 1.86, 8.85], ["Ti", 0.65, 7.36, 0.39], ["Ti", 3.65, 11.38, 5.1], ["Ti", 4.33, 2.42, 3.65], ["Ti", 9.32, 1.94, 1.82], ["Ti", 0.36, 0.68, 1.75], ["Ti", 2.31, 4.72, 9.59]]}, "notes_on_the_results": {"doubts": ["Up to 4 of a cell's light atoms ended within 1.6 Å of another, and so are bonded to each other."]}, "run_times": ["melting and quenching, on the learned potential PET-MAD-XS, 3 runs (140 atoms): 1,097 to 1,124 s each on 4 vCPUs (AMD EPYC).", "relaxations with the learned potential PET-MAD, and not DFT, 3 runs (140 atoms): 29 to 52 s each on 4 vCPUs (AMD EPYC).", "PBEsol relaxation, in VASP, 6 runs (140 atoms): 260 to 2,895 s each on 32 vCPUs (AMD EPYC).", "r²SCAN single point with optical matrix elements, in VASP, 3 runs (140 atoms): 913 to 1,395 s each on 32 vCPUs (AMD EPYC, Intel Xeon).", "PBEsol single point with optical matrix elements, in VASP, 3 runs (140 atoms): 589 to 958 s each on 32 vCPUs (AMD EPYC).", "LDA single point with optical matrix elements, in VASP, 3 runs (140 atoms): 556 to 1,068 s each on 32 vCPUs (AMD EPYC)."]}